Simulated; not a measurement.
{"property": "capture of carriers at a defect's level", "host": "silicon", "formula": "Si", "space_group": "Fd-3m", "defect": "Bi on a site of Si next to an interstitial C", "symbol": "Bi_Si–C_i", "level": "(+1/0)", "series": ["Capture at the levels of Bi_Si–C_i in silicon", "Capture at the (+1/0) level of Bi_Si in silicon, alone and with a neighbouring defect", "Capture at the (+1/0) level of C_i in silicon, alone and with a neighbouring defect"], "method": "Every value is calculated by DFT, and not measured, in our plane-wave PAW DFT code. Each is under its method's name: the screened hybrid HSE06; DD-r²SCAN, which is r²SCAN with a share of 1/ε∞ = 0.089 of unscreened exact exchange; the middle-range hybrid HISS; or plain r²SCAN, whose gap is too narrow. The cell has 216 sites, on r²SCAN's lattice, with a shifted 2×2×2 k-mesh and smooth cutoffs centred on 390 eV (HSE06, DD-r²SCAN, HISS and r²SCAN). Each charge's start came from a search of many sites, shapes and spins in r²SCAN and HSE06, on an earlier build. HSE06 relaxed those starts. To find two states that a downhill path joins, one charge's structure is then given the other charge and relaxed. Each method relaxed both states at those spins, and followed each along the line through the minima, with closed shells kept unpolarised. Lower electronic states were searched for at both minima's structures, and not at the other points. The points take a looser SCF tolerance than the default, which moved a test's energy by under 0.2 meV. Where the carrier leaves its orbital on the defect, the difference of the two curves is extended as a straight line. Levels have Kumagai and Oba's correction (Phys. Rev. B 89, 195205), and count from that method's own band edges. Cross-sections follow Alkauskas, Yan and Van de Walle (Phys. Rev. B 90, 075202), on each method's anharmonic curves. All take HSE06's electron–phonon coupling with the bands within 26 meV of the edge, uncorrected for the cell's charge, and a point charge's Sommerfeld factor at HSE06's harmonic mean mass. That analysis is by our own code. There is no spin–orbit coupling, dispersion term, vibrational entropy or narrowing of the gap by vibrations.", "lab_check": {"result": "This kind missed most of the marks that were set before it was compared with measurements. Only its levels passed. The figures are HSE06's, mostly for Si, Ge and GaN, and no gate oxide or silicon nitride was checked.", "levels": "Passed in HSE06 and DD-r²SCAN, and missed in the other two. 55 of 57 were found, and missed by 0.13 eV on average (10% of the gap), and by up to 0.67. DD-r²SCAN's missed by 0.13, HISS's by 0.18 and r²SCAN's by 0.28. Differences within a host missed by 0.14 eV, which is 90% of their mean size, though those over 0.2 eV had the right sign in 93% of pairs. The only three in oxides (Ga₂O₃ and ZnO) were all about 0.4 eV too shallow (34 to 71% of their depth). HSE06's gaps of GaN and AlN are 8% too narrow, and the other hybrids' 5 to 16% too wide. Oxides' gaps may be further off.", "relaxation_energies": "Missed. 20 were too large by 0.17 eV on average (53% of the measured mean), as an offset and not a factor, and the other hybrids' were larger still. In GaN about 0.07 eV of that comes from how the measured ones are defined. Changes within a host were good to 28%, and those over 0.1 eV had the right sign in 96% of pairs. Ten phonon energies were 37% too low, largely as they leave out the ions beyond the cell.", "light": "Missed. All 16 energies were too low, by 0.45 eV on average (17%; DD-r²SCAN's missed by 12% and HISS's by 11%) and by up to 1.3 in ZnO, though changes over 0.2 eV within a host all had the right sign. Ten widths in GaN were within 11% on average, but their order was unreliable.", "cross_sections": "Missed badly. 30 of 44 got a value. The 16 that release under three times their relaxation energy were off by a median factor of 10, and by up to 10⁵. The other 14 were off by a median factor of about 6,000, and by up to 10¹⁰ or more, nearly all too low, as were all 7 at attractive centres.", "barriers": "Missed. The cross-sections' own had a value for only 11, which missed by 0.02 eV on average, or as much as their size. Of the 16 classical barriers on the curves, 8 were under 0.1 eV, and the rest were 0.12 to 2.3 eV. So a high barrier or a small cross-section here doesn't show that the real capture is slow."}, "known_error": "A random sample, of 69 levels of 25 defects, was repeated in HSE06 in a cell about twice as large, at one k-point. In gaps over 2 eV the levels moved by 0.3% of the gap on average, the relaxation energies by 1.5% of their mean and the barriers by 5% of theirs. In narrower gaps those were 1.3%, 7% and 27%, the last mostly in a few cases. Cross-sections typically moved under twofold, but at worst by over 10⁵ (in Ge). By the later, fuller set of those repeats, about one in nine distances between the minima, and one in seven Huang–Rhys factors, moved by 10% or more. Searching 26 crossings in all coordinates changed their barriers by about 20% of their mean, and lowered 5 by over 0.1 eV. In a small cell, VASP's HSE06 repeated 172 sums of the two relaxation energies to 0.3% of their mean in the wider gaps, and to 0.5% in the narrower. In one more it ended in another electronic state, and was 55% higher. A barrier that rests on an extended curve is rough. Searching 61 defects again, with three times the random moves, found a lower state at 7 of their 183 stable charges (4%).", "definitions": "Q is the mass-weighted distance along the straight line from the higher charge's minimum (x = 0) to the lower's (x = 1). A charge's relaxation energy is its energy at the other's structure above its own minimum. Its phonon energy is from the cell's curvature along Q about that minimum, and its Huang–Rhys factor counts the phonons in its relaxation. A barrier on the curves is the least classical energy at which the two states meet, with the carrier at its band's edge. Tunnelling or a crossing off the line can make a real activation energy far lower, and a repulsive centre's field adds to it. Marcus's is (released − λ)²/4λ, for the mean relaxation energy λ, where the two are within twofold. A capture is inverted if it releases more than the final charge's relaxation energy. Light's energies are vertical ones, between the level and that band's edge. They're given where they lie in the gap and both charges keep the carrier on the defect, and don't show that it glows. A width is at half height, for a Gaussian. It takes one vibration along the line for all those in the cell, and so is narrower than they would give wherever soft and stiff ones both take part. A cross-section is for direct capture by many phonons alone, into one final structure, and is the coefficient over √(3kT/m), with the density-of-states mass. It leaves out capture through excited or hydrogen-like states, other vibrations, Auger capture and light, so a real one can be far larger. The carrier is taken to be in its band, though many oxides trap holes by themselves. A host's atom between the sites, with an empty site beside it, has sometimes just swung aside by about 1 Å, with its bonds whole. A small v is a vacancy.", "notes_with_values_in_HSE06_unless_they_name_another_method": ["Some of these results are doubtful; see the notes after them."], "band_gap_eV": {"HSE06": 1.14, "DD-r²SCAN": 1.15, "HISS": 1.42, "r²SCAN": 0.77}, "level_above_valence_band_eV": {"HSE06": 0.66, "DD-r²SCAN": 0.58, "HISS": 0.88, "r²SCAN": 0.36}, "distance_between_the_minima_u½Å": {"HSE06": 1.7, "DD-r²SCAN": 1.65, "HISS": 1.62, "r²SCAN": 1.59}, "longest_move_of_an_atom_Å": {"HSE06": 0.26, "DD-r²SCAN": 0.25, "HISS": 0.25, "r²SCAN": 0.25}, "states": [{"charge": 1, "net_spin_μB": 0, "structure_in_HSE06": "One Bi lies on a 4-fold site of Si, with 4 Si at 2.63 to 2.76 Å. One C lies between the sites, with 3 Si at 1.73 to 1.81 Å. Those two atoms are 3.87 Å apart.", "relaxation_energy_eV": {"HSE06": 0.15, "DD-r²SCAN": 0.14, "HISS": 0.17, "r²SCAN": 0.12}, "phonon_energy_meV": {"HSE06": 21, "DD-r²SCAN": 21, "HISS": 23, "r²SCAN": 20}, "Huang_Rhys_factor": {"HSE06": 6.9, "DD-r²SCAN": 6.7, "HISS": 7.2, "r²SCAN": 5.9}}, {"charge": 0, "net_spin_μB": 1, "structure_in_HSE06": "One Bi lies 0.33 Å from a 4-fold site of Si, with 5 Si at 2.64 to 3.29 Å. One C lies between the sites, with 3 Si at 1.76 to 1.79 Å. Those two atoms are 3.83 Å apart. Of the host's other atoms, these have drawn apart: Si–Si from 2.36 to 3.10 Å.", "relaxation_energy_eV": {"HSE06": 0.11, "DD-r²SCAN": 0.11, "HISS": 0.11, "r²SCAN": 0.1}, "phonon_energy_meV": {"HSE06": 21, "DD-r²SCAN": 23, "HISS": 23, "r²SCAN": 22}, "Huang_Rhys_factor": {"HSE06": 5.0, "DD-r²SCAN": 4.9, "HISS": 4.9, "r²SCAN": 4.5}}], "electron_capture": {"reaction": "Bi_Si–C_i(+1) + e⁻ → Bi_Si–C_i(0)", "centre": "attractive", "energy_released_eV": {"HSE06": 0.48, "DD-r²SCAN": 0.57, "HISS": 0.55, "r²SCAN": 0.41}, "barrier_on_the_curves_eV": {"HSE06": "not found, as the level stops moving", "DD-r²SCAN": "not found, as the level stops moving", "HISS": "not found, as the level stops moving", "r²SCAN": "not found, as the level stops moving"}, "Marcus's_barrier_eV": {"HSE06": 0.25, "DD-r²SCAN": 0.39, "HISS": 0.3, "r²SCAN": 0.21}, "emitted_light_eV": {"HSE06": 0.38, "DD-r²SCAN": 0.46, "HISS": 0.43, "r²SCAN": 0.31}, "its_width_at_0_K_eV": {"HSE06": 0.07, "DD-r²SCAN": 0.07, "HISS": 0.07, "r²SCAN": 0.07}, "absorbed_light_that_frees_the_carrier_eV": {"HSE06": 0.63, "DD-r²SCAN": 0.71, "HISS": 0.71, "r²SCAN": 0.53}, "no_cross_section": "The curves give none."}, "hole_capture": {"reaction": "Bi_Si–C_i(0) + h⁺ → Bi_Si–C_i(+1)", "centre": "neutral", "energy_released_eV": {"HSE06": 0.66, "DD-r²SCAN": 0.58, "HISS": 0.88, "r²SCAN": 0.36}, "barrier_rests_on_an_extended_curve_in": "DD-r²SCAN and r²SCAN", "barrier_on_the_curves_eV": {"HSE06": "not found, as too few points count", "DD-r²SCAN": "0.5 to 2.1, by where the extension begins", "HISS": "not found, as too few points count", "r²SCAN": "0.2 to 0.3, by where the extension begins"}, "Marcus's_barrier_eV": {"HSE06": 0.56, "DD-r²SCAN": 0.41, "HISS": 0.97, "r²SCAN": 0.15}, "emitted_light_eV": {"HSE06": 0.51, "DD-r²SCAN": 0.44, "HISS": 0.71, "r²SCAN": 0.24}, "its_width_at_0_K_eV": {"HSE06": 0.13, "DD-r²SCAN": 0.12, "HISS": 0.14, "r²SCAN": 0.11}, "absorbed_light_that_frees_the_carrier_eV": {"HSE06": 0.76, "DD-r²SCAN": 0.69, "HISS": 0.99, "r²SCAN": 0.46}, "no_cross_section": "The curves give none."}, "agreement_between_methods": {"the_level_lies": {"in the gap's upper half": "HSE06, DD-r²SCAN and HISS", "in the gap's lower half": "r²SCAN"}, "the_electron's_capture_is": {"inverted": "HSE06, DD-r²SCAN, HISS and r²SCAN"}, "the_hole's_capture_is": {"inverted": "HSE06, DD-r²SCAN, HISS and r²SCAN"}, "range_of_λ_among_the_hybrids_as_percent_of_its_mean": 11}, "atoms_in_HSE06": {"orbital_that_takes_the_carrier": "By Löwdin's projections at x = 0.5 and one k-point, which can make like atoms differ, it has 41% on Si1 (mostly p) and 11% on Si6 (mostly p), and 9% on the half of the atoms that is furthest from the defect.", "bonds_and_near_distances_that_change_most_Å_from_+1_to_0": ["Si6–Bi1 2.685 → 2.724", "Si1–C1 1.731 → 1.767", "Si3–C1 1.809 → 1.792", "Si9–Si3 2.415 → 2.398", "Si7–Si10 2.345 → 2.330", "Si8–Si11 2.345 → 2.330"], "columns": "atom | place at x = 0, in Å from the defect's middle | move to x = 1, in Å | moments at x = 0 and 1, in μB", "nearest_atoms": ["C1 | -1.31 1.31 -0.53 | -0.02 0.01 0.01 | 0.00 0.03", "Bi1 | 1.31 -1.31 0.53 | -0.03 0.03 -0.02 | 0.00 0.06", "Si1 | -1.19 1.18 1.19 | 0.18 -0.18 0.00 | 0.00 0.31", "Si2 | -0.17 0.17 -1.25 | -0.03 0.03 -0.02 | 0.00 0.02", "Si3 | -2.54 2.54 -1.04 | -0.01 0.01 0.02 | 0.00 0.02", "Si4 | 0.00 -2.99 2.08 | 0.00 0.02 0.00 | 0.00 0.00", "Si5 | 2.99 0.00 2.08 | -0.02 0.00 0.00 | 0.00 0.00", "Si6 | 2.92 -2.92 -0.90 | 0.01 -0.01 0.01 | 0.00 0.11", "Si7 | 0.27 2.67 2.17 | -0.02 -0.01 0.00 | 0.00 0.04", "Si8 | -2.67 -0.27 2.17 | 0.01 0.02 0.00 | 0.00 0.04", "Si9 | -3.83 3.83 0.54 | 0.00 0.00 0.00 | 0.00 0.00", "Si10 | -1.23 3.99 3.40 | 0.01 0.00 -0.01 | 0.00 0.03", "Si11 | -3.99 1.23 3.40 | 0.00 -0.01 -0.01 | 0.00 0.03"]}, "curves_in_HSE06": {"columns": "x | Q in u½Å | the cell's energy in eV above its own minimum, of Bi_Si–C_i(+1) | of Bi_Si–C_i(0). Brackets mark a point that the curve leaves out, as one charge's electrons are changing their state there or before it, and a dash one that wasn't obtained.", "points": ["-3.85 | -6.54 | 2.503 | –", "-2.84 | -4.83 | 1.400 | –", "-1.92 | -3.25 | 0.618 | (0.508)", "-0.97 | -1.64 | 0.150 | (0.246)", "0.00 | 0.00 | 0.000 | 0.106", "0.25 | 0.42 | 0.009 | 0.067", "0.50 | 0.85 | 0.037 | 0.033", "0.75 | 1.27 | 0.082 | 0.009", "1.00 | 1.70 | 0.145 | 0.000", "2.00 | 3.40 | 0.594 | 0.196", "2.71 | 4.60 | 1.144 | 0.636", "3.43 | 5.82 | (1.993) | 1.444", "4.11 | 6.98 | – | 2.669"]}, "host_crystal": {"primitive_cell_Å": ["0.0000 2.7221 -2.7221", "-2.7221 -2.7221 0.0000", "0.0000 2.7221 2.7221"], "supercell_matrix": [[-3, -6, -3], [-3, 0, 3], [-3, 0, -3]], "nearest_image_Å": 16.3, "means_over_directions_in_HSE06": {"optical_permittivity": 11.22, "static_permittivity": 11.2}, "masses_of_one_band_and_valley_in_HSE06": {"electron": {"density_of_states": 0.32, "harmonic_mean": 0.26}, "hole": {"density_of_states": 0.57, "harmonic_mean": 0.22}}}, "notes_on_the_results": {"notes_with_values_in_HSE06_unless_they_name_another_method": ["This Bi_Si–C_i(0) lies 0.03 eV above the lowest that was found at that charge. The level between the two charges' lowest states is at 0.63 eV from the valence band's edge.", "When the lowest Bi_Si–C_i(0) was given a hole, it relaxed to a state 0.13 eV above the lowest Bi_Si–C_i(+1).", "In HSE06, DD-r²SCAN, HISS and r²SCAN the level stops moving along the line before it reaches the conduction band. An excited state, which an extended curve may follow, or other motions could still take it there, so this doesn't show that electrons are captured slowly.", "In DD-r²SCAN and r²SCAN the range of the hole's barrier includes an extension from a point at which two orbitals seem to mix, which tends to be too high."]}, "run_times": ["HSE06 relaxation and search for lower electronic states in our DFT code, 4 runs (217 atoms): 35 to 54 s each on one H100.", "HSE06 in our DFT code: both charges' relaxations, the points of both curves, and the searches for lower electronic states (217 atoms): 390 s on one H100.", "HSE06 relaxation of the perfect supercell, and band edges in the primitive cell, in our DFT code (216 atoms): 16 s on one H200.", "HSE06 electron–phonon couplings with the band edges in our DFT code (217 atoms): 348 s on one H100.", "DD-r²SCAN in our DFT code: both charges' relaxations, the points of both curves, and the searches for lower electronic states (217 atoms): 545 s on one H100.", "DD-r²SCAN relaxation of the perfect supercell, and band edges in the primitive cell, in our DFT code (216 atoms): 20 s on one H200.", "HISS in our DFT code: both charges' relaxations, the points of both curves, and the searches for lower electronic states (217 atoms): 441 s on one H100.", "HISS relaxation of the perfect supercell, and band edges in the primitive cell, in our DFT code (216 atoms): 29 s on one H200.", "r²SCAN in our DFT code: both charges' relaxations, the points of both curves, and the searches for lower electronic states (217 atoms): 3,842 s on 32 vCPUs (AMD EPYC 9755).", "r²SCAN relaxation of the perfect supercell, and band edges in the primitive cell, in our DFT code (216 atoms): 44 s on 32 vCPUs (AMD EPYC)."]}